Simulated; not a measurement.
{"formula": "Ba2BiCu3O6", "space_group": "P4/mmm", "property": "electric field gradients and quadrupole couplings", "method": {"name": "r²SCAN+U (U = 3 eV on Cu)", "program": "dft", "known_error": "In our tests on 74 crystals, none a known magnet or with a U, 83 quadrupole couplings lay typically 10% from the measured ones, but small ones can be far off, and in four salts with nearly degenerate d orbitals Fe's Mössbauer splittings were mostly 1.6 to 3 times too large."}, "notes": ["The gradients are for atoms at rest. Vzz is the tensor's principal value of largest size. A coupling is the size of eQVzz/h, for the isotope's tabulated quadrupole moment Q (Stone, IAEA, INDC(NDS)-0833, 2021, and for Bi arXiv:2503.19488). A site's number counts its element's sites in the structure's order. The gradients are calculated with harder PAW data than usual, which can change the gradients at elements other than Bi by about a tenth.", "Spin–orbit coupling is left out, which can move the gradients at and beside Bi. In our tests it moved some heavy elements' by next to nothing, and Bi's in Bi₂Se₃ by over half.", "The gradients are those of the magnetic state, whose order, uneven filling of the orbitals or slight distortion can give a site a gradient or an asymmetry that the structure's symmetry forbids. Where it makes a site's atoms differ, the largest is given. An NQR line leaves out the hyperfine field of that order, which would split it.", "The remaining notes are on the crystal's structure and ground state.", "In our tests on ten oxides and oxychlorides of divalent Cu, the gap in r²SCAN with a U missed measured ones by 0.4 eV on average, and was from 1.0 too narrow to 0.4 too wide.", "r²SCAN+U can choose the wrong magnetic order, or give one to a crystal that really has none.", "Where Cu is beyond divalent, the gap and the moments can be false: r²SCAN with a U gave both to LaCuO₃, whose films are paramagnetic metals (Wang et al., arXiv:2504.07369, 2025)."], "caution": "The crystal's structure or ground state is in some doubt; see the notes after the results.", "values": {"sites": {"Ba": {"Vzz_1e21_V_per_m2": 14.0, "asymmetry": 0.0, "isotope": "137Ba", "quadrupole_coupling_size_MHz": 80.1, "highest_NQR_line_MHz": 40.0}, "Bi": {"Vzz_1e21_V_per_m2": -5.2, "asymmetry": 0.0, "Vzz_axis": "along c", "isotope": "209Bi", "quadrupole_coupling_size_MHz": 53.0, "highest_NQR_line_MHz": 8.84}, "Cu1": {"Vzz_1e21_V_per_m2": -12.2, "asymmetry": 0.0, "isotope": "63Cu", "quadrupole_coupling_size_MHz": 65.1, "highest_NQR_line_MHz": 32.5}, "Cu2": {"Vzz_1e21_V_per_m2": -10.7, "asymmetry": 0.0, "isotope": "63Cu", "quadrupole_coupling_size_MHz": 57.0, "highest_NQR_line_MHz": 28.5}, "O1": {"Vzz_1e21_V_per_m2": 7.35, "asymmetry": 0.0, "isotope": "17O", "quadrupole_coupling_size_MHz": 4.55, "highest_NQR_line_MHz": 1.37}, "O2": {"Vzz_1e21_V_per_m2": 7.95, "asymmetry": 0.29, "isotope": "17O", "quadrupole_coupling_size_MHz": 4.92, "highest_NQR_line_MHz": 1.45}}}, "structure": {"cell": {"a": 3.894, "c": 11.968}, "sites": [["Ba", "2g", 0, 0, 0.3084], ["Bi", "1a", 0, 0, 0], ["Cu", "1d", 0.5, 0.5, 0.5], ["Cu", "2h", 0.5, 0.5, 0.1469], ["O", "2h", 0.5, 0.5, 0.3487], ["O", "4i", 0, 0.5, 0.1298]], "relaxed_in": "r²SCAN+U (U = 3 eV on Cu)", "starting_structure": "a calculated one from the Alexandria database"}, "ground_state": {"method": "r²SCAN+U", "program": "dft", "energy_above_hull_meV_per_atom": 38, "magnetic_order": "antiferromagnetic"}, "notes_on_the_results": {"notes": ["By Löwdin's projections, Bi's p orbital along the axis of Vzz holds 0.54 electrons, and the two across it 0.56 each on average. These counts move charge from anions to cations, so they compare only between sites with like neighbours, and to about 0.03 electron. In our tests an imbalance of under 0.2 electron followed the gradient poorly.", "The remaining notes are on the crystal's structure and ground state.", "The electrons with a U may settle in several states, and this is the lowest that a search found in this cell."]}, "run_times": {"this_property": ["r²SCAN+U single point with electric field gradients (24 atoms, 100 k-points, spin-polarised, 800 eV cutoff): 53 s on 16 vCPUs (AMD EPYC).", "r²SCAN+U single point (24 atoms, 100 k-points, spin-polarised): 49 s on 16 vCPUs (AMD EPYC).", "Together these used 27 vCPU-minutes."]}}